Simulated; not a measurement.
{"series": "On amorphous AlF₃, one Al atom takes one hfac after another", "what_changes": "their number", "about": "These values are gathered from the members' own records, and the series may have further members that aren't given here. A pair of members is compared in the methods that have both. The methods disagree on it if two put it in opposite orders, each by more than any stated margin, and it's otherwise too close to tell if one is within that margin. Signs are counted likewise. A percentage is null where the mean size is within the margin. Agreement between methods doesn't show that they're right.", "quantities": [{"quantity": "the energy to take up the last ligand from its acid, in eV", "methods_and_checks": ["A model of a step in thermal atomic layer etching. Materials and reagents are varied systematically, so this pair needn't be a known or workable etch. Each value is the energy of its equation's right side less the left, so a large positive one is a very unfavourable step. What isn't in square brackets is a gas. Each gas is the one written molecule, though some would condense or form dimers, as those of Al and Ga do strongly. Plane-wave PAW DFT, with no zero-point terms. Learned potentials proposed the structures, r²SCAN+rVV10 converged them, and any other method is a single point on those. RPBE has no dispersion term, so can put a state that dispersion binds, as it does a large adsorbed molecule, far too high. This sort missed our check against the temperatures at which chlorosilanes and TiCl₄ begin to etch fluoride powders, which tests only an order. Over 17 cases, the energy of an atom's whole removal from one flat face in r²SCAN+rVV10 put 28 of 38 like pairs (74%) in the measured order, where the mark was 75% and chance gives 50%. Those cases rest on seven slabs, and no other ligand or sort of surface was tested. With two or more ligands on the atom, one search alone can miss a far lower form. "], "members": [{"member": "1", "note": "[surface] + Hhfac → [Al with 1 hfac] + HF. hfac is hexafluoroacetylacetonate. Its own record lists a doubt.", "r²SCAN+rVV10": -0.4, "HSE06-D3(BJ)": -0.31, "rev-vdW-DF2": -0.27, "RPBE": 0.28, "ωB97M-V": -0.45}, {"member": "2", "note": "[Al with 1 hfac] + Hhfac → [Al with 2 hfac] + HF. hfac is hexafluoroacetylacetonate. Its own record lists a doubt.", "r²SCAN+rVV10": -0.25, "HSE06-D3(BJ)": -0.19, "rev-vdW-DF2": -0.11, "RPBE": 0.82, "ωB97M-V": -0.26}, {"member": "3", "note": "[Al with 2 hfac] + Hhfac → [Al with 3 hfac] + HF. With 3 hfac, the Al atom has moved 2.3 Å from its site, and is already partly removed. hfac is hexafluoroacetylacetonate. Its own record lists a doubt.", "r²SCAN+rVV10": 0.6, "HSE06-D3(BJ)": 0.72, "rev-vdW-DF2": 0.71, "RPBE": 1.63, "ωB97M-V": 0.57}], "agreement": {"margin": 0.03, "all methods but RPBE": {"on_each_member's_sign": {"agree": 3, "disagree": 0}, "on_each_pair's_order": {"agree": 3, "disagree": 0}}, "all methods": {"on_each_member's_sign": {"agree": 1, "disagree": 2}, "on_each_pair's_order": {"agree": 3, "disagree": 0}}, "HSE06-D3(BJ) against r²SCAN+rVV10": {"on_each_member's_sign": {"agree": 3, "disagree": 0}, "on_each_pair's_order": {"agree": 3, "disagree": 0}, "mean_difference": 0.09, "mean_absolute_difference_as_percent_of_the_mean_size": 21.6, "mean_absolute_difference_in_changes_between_members_as_percent_of_their_mean_size": 6.0}, "rev-vdW-DF2 against r²SCAN+rVV10": {"on_each_member's_sign": {"agree": 3, "disagree": 0}, "on_each_pair's_order": {"agree": 3, "disagree": 0}, "mean_difference": 0.127, "mean_absolute_difference_as_percent_of_the_mean_size": 30.4, "mean_absolute_difference_in_changes_between_members_as_percent_of_their_mean_size": 3.0}, "ωB97M-V against r²SCAN+rVV10": {"on_each_member's_sign": {"agree": 3, "disagree": 0}, "on_each_pair's_order": {"agree": 3, "disagree": 0}, "mean_difference": -0.03, "mean_absolute_difference_as_percent_of_the_mean_size": 7.2, "mean_absolute_difference_in_changes_between_members_as_percent_of_their_mean_size": 4.0}, "RPBE against r²SCAN+rVV10": {"on_each_member's_sign": {"agree": 1, "disagree": 2}, "on_each_pair's_order": {"agree": 3, "disagree": 0}, "mean_difference": 0.927, "mean_absolute_difference_as_percent_of_the_mean_size": 222.4, "mean_absolute_difference_in_changes_between_members_as_percent_of_their_mean_size": 39.0}}}, {"quantity": "the energy for the atom to leave with its ligands, in eV", "methods_and_checks": ["A model of a step in thermal atomic layer etching. Materials and reagents are varied systematically, so this pair needn't be a known or workable etch. Each value is the energy of its equation's right side less the left, so a large positive one is a very unfavourable step. What isn't in square brackets is a gas. Each gas is the one written molecule, though some would condense or form dimers, as those of Al and Ga do strongly. Plane-wave PAW DFT, with no zero-point terms. Learned potentials proposed the structures, r²SCAN+rVV10 converged them, and any other method is a single point on those. RPBE has no dispersion term, so can put a state that dispersion binds, as it does a large adsorbed molecule, far too high. This sort missed our check against the temperatures at which chlorosilanes and TiCl₄ begin to etch fluoride powders, which tests only an order. Over 17 cases, the energy of an atom's whole removal from one flat face in r²SCAN+rVV10 put 28 of 38 like pairs (74%) in the measured order, where the mark was 75% and chance gives 50%. Those cases rest on seven slabs, and no other ligand or sort of surface was tested. With two or more ligands on the atom, one search alone can miss a far lower form. "], "members": [{"member": "1", "note": "[Al with 1 hfac] → [vacancy] + AlF₂(hfac). Its own record lists a doubt.", "r²SCAN+rVV10": 3.84, "HSE06-D3(BJ)": 3.31, "rev-vdW-DF2": 3.15, "RPBE": 1.5, "ωB97M-V": 3.72}, {"member": "2", "note": "[Al with 2 hfac] → [vacancy] + AlF(hfac)₂. Its own record lists a doubt.", "r²SCAN+rVV10": 3.97, "HSE06-D3(BJ)": 3.39, "rev-vdW-DF2": 3.23, "RPBE": 0.87, "ωB97M-V": 3.83}, {"member": "3", "note": "[Al with 3 hfac] → [vacancy] + Al(hfac)₃. With 3 hfac, the Al atom has moved 2.3 Å from its site, and is already partly removed. Its own record lists a doubt.", "r²SCAN+rVV10": 2.88, "HSE06-D3(BJ)": 2.24, "rev-vdW-DF2": 2.13, "RPBE": -0.76, "ωB97M-V": 2.75}], "agreement": {"margin": 0.03, "all methods but RPBE": {"on_each_member's_sign": {"agree": 3, "disagree": 0}, "on_each_pair's_order": {"agree": 3, "disagree": 0}}, "all methods": {"on_each_member's_sign": {"agree": 2, "disagree": 1}, "on_each_pair's_order": {"agree": 2, "disagree": 1}}, "HSE06-D3(BJ) against r²SCAN+rVV10": {"on_each_member's_sign": {"agree": 3, "disagree": 0}, "on_each_pair's_order": {"agree": 3, "disagree": 0}, "mean_difference": -0.583, "mean_absolute_difference_as_percent_of_the_mean_size": 16.4, "mean_absolute_difference_in_changes_between_members_as_percent_of_their_mean_size": 10.1}, "rev-vdW-DF2 against r²SCAN+rVV10": {"on_each_member's_sign": {"agree": 3, "disagree": 0}, "on_each_pair's_order": {"agree": 3, "disagree": 0}, "mean_difference": -0.727, "mean_absolute_difference_as_percent_of_the_mean_size": 20.4, "mean_absolute_difference_in_changes_between_members_as_percent_of_their_mean_size": 5.5}, "ωB97M-V against r²SCAN+rVV10": {"on_each_member's_sign": {"agree": 3, "disagree": 0}, "on_each_pair's_order": {"agree": 3, "disagree": 0}, "mean_difference": -0.13, "mean_absolute_difference_as_percent_of_the_mean_size": 3.6, "mean_absolute_difference_in_changes_between_members_as_percent_of_their_mean_size": 1.8}, "RPBE against r²SCAN+rVV10": {"on_each_member's_sign": {"agree": 2, "disagree": 1}, "on_each_pair's_order": {"agree": 2, "disagree": 1}, "mean_difference": -3.03, "mean_absolute_difference_as_percent_of_the_mean_size": 84.9, "mean_absolute_difference_in_changes_between_members_as_percent_of_their_mean_size": 119.3}}}, {"quantity": "the energy of the whole removal from this site, in eV", "methods_and_checks": ["A model of a step in thermal atomic layer etching. Materials and reagents are varied systematically, so this pair needn't be a known or workable etch. Each value is the energy of its equation's right side less the left, so a large positive one is a very unfavourable step. What isn't in square brackets is a gas. Each gas is the one written molecule, though some would condense or form dimers, as those of Al and Ga do strongly. Plane-wave PAW DFT, with no zero-point terms. Learned potentials proposed the structures, r²SCAN+rVV10 converged them, and any other method is a single point on those. RPBE has no dispersion term, so can put a state that dispersion binds, as it does a large adsorbed molecule, far too high. This sort missed our check against the temperatures at which chlorosilanes and TiCl₄ begin to etch fluoride powders, which tests only an order. Over 17 cases, the energy of an atom's whole removal from one flat face in r²SCAN+rVV10 put 28 of 38 like pairs (74%) in the measured order, where the mark was 75% and chance gives 50%. Those cases rest on seven slabs, and no other ligand or sort of surface was tested. With two or more ligands on the atom, one search alone can miss a far lower form. "], "members": [{"member": "1", "note": "[surface] + Hhfac → [vacancy] + AlF₂(hfac) + HF. Its own record lists a doubt.", "r²SCAN+rVV10": 3.44, "HSE06-D3(BJ)": 3.0, "rev-vdW-DF2": 2.88, "RPBE": 1.78, "ωB97M-V": 3.27}, {"member": "2", "note": "[surface] + 2 Hhfac → [vacancy] + AlF(hfac)₂ + 2 HF. Its own record lists a doubt.", "r²SCAN+rVV10": 3.32, "HSE06-D3(BJ)": 2.89, "rev-vdW-DF2": 2.86, "RPBE": 1.97, "ωB97M-V": 3.12}, {"member": "3", "note": "[surface] + 3 Hhfac → [vacancy] + Al(hfac)₃ + 3 HF. Its own record lists a doubt.", "r²SCAN+rVV10": 2.84, "HSE06-D3(BJ)": 2.47, "rev-vdW-DF2": 2.47, "RPBE": 1.97, "ωB97M-V": 2.61}], "agreement": {"margin": 0.03, "all methods but RPBE": {"on_each_member's_sign": {"agree": 3, "disagree": 0}, "on_each_pair's_order": {"agree": 2, "disagree": 0, "too_close_to_tell": 1}}, "all methods": {"on_each_member's_sign": {"agree": 3, "disagree": 0}, "on_each_pair's_order": {"agree": 0, "disagree": 2, "too_close_to_tell": 1}}, "HSE06-D3(BJ) against r²SCAN+rVV10": {"on_each_member's_sign": {"agree": 3, "disagree": 0}, "on_each_pair's_order": {"agree": 3, "disagree": 0}, "mean_difference": -0.413, "mean_absolute_difference_as_percent_of_the_mean_size": 12.9, "mean_absolute_difference_in_changes_between_members_as_percent_of_their_mean_size": 11.7}, "rev-vdW-DF2 against r²SCAN+rVV10": {"on_each_member's_sign": {"agree": 3, "disagree": 0}, "on_each_pair's_order": {"agree": 2, "disagree": 0, "too_close_to_tell": 1}, "mean_difference": -0.463, "mean_absolute_difference_as_percent_of_the_mean_size": 14.5, "mean_absolute_difference_in_changes_between_members_as_percent_of_their_mean_size": 31.7}, "ωB97M-V against r²SCAN+rVV10": {"on_each_member's_sign": {"agree": 3, "disagree": 0}, "on_each_pair's_order": {"agree": 3, "disagree": 0}, "mean_difference": -0.2, "mean_absolute_difference_as_percent_of_the_mean_size": 6.2, "mean_absolute_difference_in_changes_between_members_as_percent_of_their_mean_size": 10.0}, "RPBE against r²SCAN+rVV10": {"on_each_member's_sign": {"agree": 3, "disagree": 0}, "on_each_pair's_order": {"agree": 0, "disagree": 2, "too_close_to_tell": 1}, "mean_difference": -1.29, "mean_absolute_difference_as_percent_of_the_mean_size": 40.4, "mean_absolute_difference_in_changes_between_members_as_percent_of_their_mean_size": 131.7}}}]}